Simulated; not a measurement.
{"formula": "Hf2Pt3Cu", "space_group": "P4mm", "property": "plasma frequency and Fermi velocity", "method": {"name": "r²SCAN", "program": "The DFT code and BoltzTraP2 26.3.1", "known_error": "In our tests on 28 metals, its plasma frequencies missed the measured ones by 13% in the median and were mostly too high, most of all in the magnets Fe and FeSn, at 1.7 and 2.6 times the measured."}, "notes": ["BoltzTraP2 interpolated the bands from 480 irreducible k-points. The sums over the Fermi surface are at 300 K, without spin–orbit coupling. The plasma frequency is Drude's, unscreened. All electrons are taken to have one mean free path λ, which isn't calculated. Correlations that make electrons heavier are left out."], "structure": {"cell": {"a": 3.437, "c": 8.462}, "sites": [["Hf", "1a", 0, 0, 0], ["Hf", "1b", 0.5, 0.5, 0.4968], ["Pt", "1a", 0, 0, 0.3401], ["Pt", "1a", 0, 0, 0.676], ["Pt", "1b", 0.5, 0.5, 0.1428], ["Cu", "1b", 0.5, 0.5, 0.8252]], "relaxed_in": "r²SCAN", "starting_structure": "a calculated one from the Open Quantum Materials Database"}, "values": {"plasma_frequency_eV": 4.7, "rms_fermi_velocity_1e5_m_per_s": 7.07, "resistivity_times_mean_free_path_1e-16_ohm_m2": 16.4, "lowest_plasma_frequency_eV": 3.89, "highest_plasma_frequency_eV": 5.06, "resistivity_times_mean_free_path_along_best_axis_1e-16_ohm_m2": 14.0, "resistivity_times_mean_free_path_along_worst_axis_1e-16_ohm_m2": 25.0}, "ground_state": {"method": "r²SCAN", "program": "dft", "energy_above_hull_meV_per_atom": 24, "magnetic_order": "none"}, "notes_on_the_results": {"notes": ["The plasma frequency is 5.06 eV in the ab plane and 3.89 along c, with a root mean square of 4.70. On their own k-mesh, these sums have 0.28 states per eV and atom at the Fermi level.", "The resistivity times λ is 14.0 × 10⁻¹⁶ Ω m² in the ab plane and 25.0 along c, with a harmonic mean of 16.4."]}, "run_times": {"this_property": ["r²SCAN single point with band energies, 4 runs (6 atoms, 432 k-points): from 20 s (bands at 84 k-points) to 38 s (bands at 320 k-points) on 4 vCPUs (AMD EPYC), summing to 2.0 min.", "r²SCAN single point with band energies (6 atoms, 432 k-points, bands at 480 k-points): 15 s on 16 vCPUs (AMD EPYC).", "BoltzTraP2, band interpolation and Boltzmann transport, 3 runs (6 atoms, 3 bands): from 9 s (84 irreducible k-points) to 11 s (480 irreducible k-points) on 4 vCPUs (AMD EPYC), summing to 31 s.", "Together these used 14 vCPU-minutes."]}}